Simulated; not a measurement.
{"formula": "K3NaMnCl6", "space_group": "R-3c", "property": "effective masses", "method": {"name": "r²SCAN+U+rVV10 without spin–orbit coupling or phonons, as the bare bands' conductivity masses, averaged over each edge's carriers at 300 K", "program": "The DFT code and BoltzTraP2 26.3.1"}, "notes": ["A carrier's mass is the harmonic mean over directions.", "The distance to the next band is the least at one k-point, among the states within 0.1 eV of the edge.", "The moments are held in their order, which a real crystal may have lost at 300 K. Another order, even of nearly the same energy, can halve or double a heavy mass.", "These masses can depend strongly on the U, and with the same U two codes differed by a quarter in one of our tests. Real carriers in such a crystal may hop as small polarons, which are left out.", "Coordinates of k are in the reciprocal axes of the conventional cell.", "The remaining notes are on the crystal's structure and ground state.", "In our tests on five chlorides and bromides, the gap in r²SCAN with a U was up to 1.5 eV too narrow.", "r²SCAN+U+rVV10 can choose the wrong magnetic order, or give one to a crystal that really has none."], "caution": "Some of these results are doubtful; see the notes after them.", "structure": {"cell": {"a": 11.932, "c": 13.778}, "sites": [["K", "18e", 0.3793, 0, 0.25], ["Na", "6a", 0, 0, 0.25], ["Mn", "6b", 0, 0, 0], ["Cl", "36f", 0.0282, 0.1834, 0.3898]], "relaxed_in": "r²SCAN+U+rVV10 (U = 1.7 eV on Mn)", "starting_structure": "a measured one from the Crystallography Open Database"}, "values": {"electron_mass_mₑ": 34, "electron_masses_by_direction_mₑ": {"in the ab plane": 34, "along c": 34}, "electron_density_of_states_mass_mₑ": 24, "effective_density_of_conduction_states_at_300_K_per_cm3": 2.9e+21, "conduction_bottom_at": "zone-boundary point k = (0.5, 0, 0.5)", "distance_to_the_next_conduction_band_of_its_spin_eV": 0.0, "hole_mass_mₑ": 5.4, "hole_masses_by_direction_mₑ": {"in the ab plane": 5.2, "along c": 6.0}, "hole_density_of_states_mass_mₑ": 10, "effective_density_of_valence_states_at_300_K_per_cm3": 8.3e+20, "valence_top_at": "zone-boundary point k = (0, 1, 0.5)", "distance_to_the_next_valence_band_of_its_spin_eV": 0.0}, "ground_state": {"method": "r²SCAN+U+rVV10", "program": "dft", "energy_above_hull_meV_per_atom": 0, "magnetic_order": "antiferromagnetic", "kind_of_order_is_decided_in_this_method": false}, "notes_on_the_results": {"notes": ["The conduction band comes within 0.02 eV of its bottom at the zone-boundary point k = (0, 1, 0.5) too.", "Two bands of one spin meet at the valence top.", "HSE06 puts the conduction bottom at Γ, so the electrons' masses may differ from these.", "The remaining notes are on the crystal's structure and ground state.", "The magnetic order is undecided, since the lowest states are too close to rank with confidence.", "The gap depends on the order: in r²SCAN+U+rVV10 and on the same k-points, another state, with a net moment of 5.0 μB per formula unit, has a gap that is 0.17 eV narrower."], "on_the_method": {"known_error": "We have no test on magnets or on bands as narrow as its electrons' and holes', whose masses depend strongly on the functional and the U, and whose real carriers often hop as small polarons."}}, "run_times": {"this_property": ["r²SCAN+U+rVV10 single point with band energies, 6 runs (22 atoms, 108 k-points, spin-polarised): from 19 s (bands at 1 k-point) to 2.4 min (bands at 320 k-points) on 16 vCPUs (AMD EPYC), summing to 6.9 min.", "BoltzTraP2, band interpolation and Boltzmann transport (22 atoms, 12 bands, 292 irreducible k-points): 5 s on 4 vCPUs (AMD EPYC).", "Together these used 1.8 vCPU-hours."]}}